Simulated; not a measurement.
{"formula": "Pr2Fe17C3", "space_group": "R-3m", "property": "orbital make-up of the electronic states", "method": {"name": "r²SCAN, with Löwdin's projections of the states", "program": "our DFT code", "known_error": "In our tests on 61 crystals, our DFT code and VASP agreed within 0.05 eV on a centre and 1 point on a share nine times in ten, but another choice of orbitals often changes a share by 10 to 60% of itself, and typically moves a centre by 0.1 eV, or by 0.3 for an early metal's d and 0.7 for a metal's p."}, "notes": ["Our DFT code projects the states on free atoms' orbitals, made orthogonal by Löwdin's method, and our own script averages over energy, so counts and shares are approximate.", "A shell's centre is the mean energy of the middle 80% of its filled states, over all its element's atoms, and its marks are the means around their 10% and 90% points. Its count includes its share of the bonds, so a formally empty shell has one too.", "Energies are from the Fermi level, and states are counted down to −12 eV, or −17 for Pr 5d and C 2p. A shell may have gaps between its marks, so its centre is a mean and needn't be a level. Weight in a distant band can pull a mark far out, and the centre too.", "Densities of states are of both spins, and are converged to about 5%, except beside narrow peaks and in dips. Those at the Fermi level are averaged over about 0.1 eV, so beside a steep edge they take in its tail.", "The rest of the states lies in shells that aren't named, such as most elements' outer s, or in no orbital, as between the atoms. Most metals' empty p shells aren't projected on, so their neighbours' counts and shares take in part of that weight.", "The d shell of Pr is wide enough to take in part of the neighbours' states, so its weight in the filled states and at the Fermi level can be too high.", "The remaining notes are on the crystal's structure and ground state.", "Pr is calculated as trivalent, with its 4f electrons held in the core, so their moment and levels are left out. Its PAW file is pslibrary's, regenerated with an added f projector that was set by agreement with VASP.", "r²SCAN puts the magnetic metals Cr, Fe and Co too low in energy beside many of their compounds, so one that has been made can seem unstable, most of all where that element is among its competing phases.", "r²SCAN can give a metal moments that are too large, or that the real one lacks, and can choose the wrong order."], "values": {"filled_shells": {"Pr 5d": {"electrons_per_atom": 2.5, "centre_eV": -2.76, "lower_mark_eV": null, "upper_mark_eV": -0.5}, "Fe 3d": {"electrons_per_atom": 6.7, "centre_eV": -2.6, "lower_mark_eV": -4.6, "upper_mark_eV": -0.9}, "C 2p": {"electrons_per_atom": 3.4, "centre_eV": -4.3, "lower_mark_eV": -6.1, "upper_mark_eV": -1.3}}, "states_at_the_fermi_level_per_eV_per_atom": 0.46, "mean_states_per_eV_per_atom_in_ranges_from_the_fermi_level": {"−1.5 to 0 eV": 1.04, "−0.3 to 0 eV": 0.53, "0 to 0.3 eV": 0.46, "0 to 1.5 eV": 0.67}, "shares_at_the_fermi_level_percent": {"Fe 3d": 61, "C 2p": 15, "Pr 5d": 9, "the rest": 15}, "states_at_the_fermi_level_per_eV_per_atom_of_its_element": {"Pr 5d": 0.47, "Fe 3d": 0.36, "C 2p": 0.51}}, "structure": {"cell": {"a": 8.857, "c": 12.535}, "sites": [["Pr", "6c", 0, 0, 0.3445], ["Fe", "6c", 0, 0, 0.0949], ["Fe", "9d", 0.5, 0, 0.5], ["Fe", "18f", 0.2841, 0, 0], ["Fe", "18h", 0.1608, 0.8392, 0.179], ["C", "9e", 0.5, 0, 0]], "relaxed_in": "r²SCAN", "starting_structure": "a calculated one from the Materials Project"}, "ground_state": {"method": "r²SCAN", "program": "our DFT code", "energy_above_hull_meV_per_atom": 70, "magnetic_order_without_4f_moments": "ferromagnetic"}, "notes_on_the_results": {"notes": ["Part of Pr 5d lies far down, among the s bands, which pull its lower mark down to −7.8 eV, so that isn't given as a value.", "Within 1.5 eV of the Fermi level the density of states, per eV and atom and averaged over about 0.1 eV, is highest (1.51) at −1.40 eV. Within 1.5 eV of the Fermi level it is lowest (0.45) at +0.25 eV."]}, "run_times": {"this_property": ["Our DFT code, r²SCAN single point with density of states (22 atoms, 6×6×6 k-mesh, 10×10×10 k-mesh for the density of states, spin-polarised): 2.0 min on 16 vCPUs (AMD EPYC)."]}}